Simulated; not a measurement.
{"formula": "Mg2Ni5P3", "space_group": "Cmc2_1", "property": "Bader charges", "method": {"name": "r²SCAN, with Bader's analysis of the density", "program": "our DFT code", "known_error": "In our tests on over 100 crystals, our DFT code's and VASP's mean charges of an element differed by 0.01 e in the median, and by about 0.3 e at most, in perchlorates, where our DFT code's match a calculation with all the electrons."}, "notes": ["Sites are numbered by element in the order of the structure's list, and are given only where an element's atoms differ by 0.05 e or more.", "A Bader charge is not an oxidation state: in a salt it's usually smaller, and in an alloy it also counts how the atoms share the space.", "Our own script averages the atoms' charges, and gives any maximum of the density on a bond between two like atoms of a non-metal or metalloid to those atoms.", "Electrons between the atoms, as in an electride, count as an atom's unless the density has a maximum there."], "values": {"mean_charges_e": {"Mg": 1.66, "Ni": -0.12, "P": -0.9}, "charges_of_unlike_sites_e": {"Ni1": -0.32, "Ni2": -0.01, "Ni3": -0.25, "Ni4": 0.15, "Ni5": -0.17, "P1": -0.95, "P2": -0.66, "P3": -1.11}, "mean_basin_volumes_Å3": {"Mg": 5.2, "Ni": 12.7, "P": 17.1}}, "structure": {"cell": {"a": 3.75, "b": 21.477, "c": 6.217}, "sites": [["Mg", "4a", 0, 0.0236, 0], ["Mg", "4a", 0, 0.3261, 0.0079], ["Ni", "4a", 0, 0.0911, 0.3921], ["Ni", "4a", 0, 0.2086, 0.851], ["Ni", "4a", 0, 0.2189, 0.2469], ["Ni", "4a", 0, 0.3739, 0.4817], ["Ni", "4a", 0, 0.4441, 0.1532], ["P", "4a", 0, 0.1121, 0.7386], ["P", "4a", 0, 0.2705, 0.554], ["P", "4a", 0, 0.4491, 0.7732]], "relaxed_in": "r²SCAN", "starting_structure": "a calculated one from the Alexandria database"}, "ground_state": {"method": "r²SCAN", "program": "our DFT code", "energy_above_hull_meV_per_atom": 74, "magnetic_order": "none"}, "run_times": {"this_property": ["Our DFT code, r²SCAN single point with Bader charges (20 atoms, 360 k-points): 45 s on 16 vCPUs (Intel Xeon)."]}}